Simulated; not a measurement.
{"material": "amorphous Ta₀.₉Si₀.₁O₂.₄₅ on monolayer MoTe₂", "family": "amorphous insulators on monolayer channels", "design": {"channel": "MoTe2", "host": "Ta", "guest": "Si", "share": 0.1, "nitrogen": 0}, "what": "one periodic stack of amorphous Ta₀.₉Si₀.₁O₂.₄₅ and monolayer MoTe₂, with two interfaces", "formula": "Mo12Ta36H8O102Si4Te24", "method": "A stack is periodic, with one perfect trigonal prismatic sheet of 12 formula units between the two faces of a film of the insulator. The film was melted and quenched alone by the learned potential PET-MAD, with every mass set to 25 u, and four hydrogens on each face, which extra anions balance (two H₂O in an oxide). Restraints kept it within 21 Å, the anions apart, and each hydrogen on an anion near its face. That potential, with D3's dispersion, laid the sheet on the film and set the stack's height. Then r²SCAN+rVV10 relaxed its atoms for up to about eight steps at Γ, and r²SCAN at one other k-point lined up the sheet and the film's middle by the potentials at their atoms. The insulator's edges are medians over 6 cells of the glass alone, which PET-MAD quenched and r²SCAN relaxed. They are from PBE0 with 1/ε∞ of exact exchange, in one snapshot of PET-MAD's zero-point and 300 K vibrations. The sheet is cut from the 2H crystal, as r²SCAN+rVV10 relaxes that. Its edges are the free sheet's in HSE06, each moved as spin–orbit coupling moves r²SCAN's. The code is our DFT code, but for the crystal, the spin–orbit shifts and the glass's ε∞, which are VASP's.", "check_against_measurements": {"summary": "This method failed its check, against 20 barriers for holes by photoemission on MoS₂ and WS₂ of one or more layers. A change of insulator was 1.31 eV off (root mean square), where 0.5 was allowed and predicting no change gives 1.28. The values were 1.0 eV off, and the worst, one each of TiO₂ and ZnO, 2.5 eV. Three changes of channel on silica were 0.95 eV off, against 0.57. Six conduction edges by internal photoemission were from 0.4 eV too low to 1.4 eV too high. These figures are from before hydrogen was tethered to the anions in the melt. The channel's gap, which the barrier for electrons subtracts, is unchecked, as are the density, the permittivity and the bonds.", "properties": {}}, "caveats": ["The barriers rest on the dipoles of the film's faces, which the potential and the assumed amount of hydrogen set, and the standard errors leave that out. The potential feels no long-range field, and nothing keeps a film unpolarised. So a stack's barriers are for the film's middle, between faces whose own can differ by 2 eV. An insulator that is grown on a sheet may meet it quite differently, and its screening of the sheet's gap isn't included.", "A stack has a gap if r²SCAN gives it over 0.3 eV at its one k-point. The others are averaged in, and the mean is unsound if they are the majority.", "By our own rule, a cell is partly crystallised if its cations' strongest Bragg peak is over half a perfect crystal's. Glassy ones have 0.15 to 0.4 of it, and some lie between.", "The hybrid's gaps of these glasses can miss those of real films by about 2 eV either way. Silica's is 9.9 eV against a measured 8.9 (Afanas'ev and Stesmans, 2000).", "The quick quench leaves defects in some films, such as molecules of water, or silicon with under four anions."], "this_stack": {"electron_barrier_ev": -0.512, "hole_barrier_ev": 4.926, "r2scan_gap_at_one_k_point_ev": 0.365}, "mean_of_all_stacks": {"electron_barrier_ev": 0.47, "hole_barrier_ev": 3.946, "percent_with_a_gap": 93.75}, "partly_crystallised": false, "strongest_bragg_peak_of_the_cations": 0.175, "closest_pair_across_without_hydrogen": {"atoms": "Te–O", "angstrom": 2.91}, "hydrogens_on_no_anion": 0, "oxygens_with_two_or_more_hydrogens": 0, "silicons_with_under_four_anions": 0, "quench_ps": 14.1, "structure_from_learned_potential": {"lattice_angstrom": [[12.271, 0.0, 0.0], [-6.135, 10.627, 0.0], [0.0, 0.0, 26.44]], "sites_fractional": [["Mo", 0.1871, 0.6584, 0.0649], ["Te", 0.8531, 0.3234, 0.998], ["Te", 0.8556, 0.3262, 0.1345], ["Mo", 0.3531, 0.9901, 0.0657], ["Te", 0.0202, 0.6572, 0.9966], ["Te", 0.0208, 0.6576, 0.1337], ["Mo", 0.1853, 0.1565, 0.0649], ["Te", 0.8541, 0.8245, 0.9962], ["Te", 0.8514, 0.8201, 0.1309], ["Mo", 0.3527, 0.4904, 0.0629], ["Te", 0.0195, 0.157, 0.9971], ["Te", 0.019, 0.1561, 0.1335], ["Mo", 0.519, 0.8239, 0.0647], ["Te", 0.1847, 0.4907, 0.9962], ["Te", 0.1883, 0.4912, 0.1324], ["Mo", 0.5223, 0.325, 0.0645], ["Te", 0.1849, 0.989, 0.998], ["Te", 0.1853, 0.9901, 0.133], ["Mo", 0.6859, 0.6558, 0.063], ["Te", 0.3532, 0.3212, 0.9962], ["Te", 0.3549, 0.3257, 0.1308], ["Mo", 0.8531, 0.99, 0.0649], ["Te", 0.5192, 0.6583, 0.9956], ["Te", 0.5189, 0.655, 0.131], ["Mo", 0.6895, 0.1583, 0.0669], ["Te", 0.3527, 0.8256, 0.9966], ["Te", 0.3534, 0.8235, 0.1335], ["Mo", 0.8545, 0.4915, 0.0654], ["Te", 0.5243, 0.1571, 0.9992], ["Te", 0.5203, 0.1582, 0.1335], ["Mo", 0.0192, 0.8221, 0.0649], ["Te", 0.6879, 0.4893, 0.9957], ["Te", 0.6872, 0.4919, 0.1326], ["Mo", 0.0201, 0.324, 0.0653], ["Te", 0.6867, 0.9917, 0.9976], ["Te", 0.686, 0.9884, 0.1335], ["O", 0.5059, 0.6707, 0.5816], ["O", 0.6259, 0.0008, 0.7103], ["O", 0.4487, 0.6023, 0.7653], ["Ta", 0.9532, 0.6367, 0.3001], ["Ta", 0.5863, 0.8417, 0.2998], ["O", 0.4115, 0.0409, 0.7246], ["O", 0.0227, 0.96, 0.6334], ["O", 0.4349, 0.1013, 0.4142], ["O", 0.3249, 0.272, 0.4367], ["Ta", 0.3756, 0.2025, 0.3865], ["Ta", 0.3017, 0.6152, 0.7418], ["O", 0.6975, 0.6373, 0.5185], ["O", 0.643, 0.1374, 0.79], ["O", 0.911, 0.3526, 0.7657], ["Ta", 0.1842, 0.2666, 0.7327], ["Ta", 0.8584, 0.873, 0.6689], ["O", 0.3508, 0.6188, 0.6719], ["O", 0.1951, 0.4209, 0.7286], ["O", 0.5752, 0.7932, 0.2363], ["O", 0.8238, 0.2624, 0.2967], ["O", 0.95, 0.9079, 0.441], ["Ta", 0.3027, 0.9856, 0.8586], ["O", 0.812, 0.3417, 0.5777], ["O", 0.0112, 0.1987, 0.2874], ["Ta", 0.3509, 0.5197, 0.3374], ["O", 0.2089, 0.568, 0.3479], ["O", 0.8956, 0.5559, 0.7367], ["Ta", 0.3306, 0.5612, 0.6064], ["O", 0.1435, 0.5371, 0.4517], ["Ta", 0.2091, 0.626, 0.5152], ["O", 0.6975, 0.6008, 0.7722], ["O", 0.3344, 0.502, 0.4136], ["O", 0.5125, 0.3243, 0.3529], ["O", 0.3626, 0.0666, 0.9154], ["Si", 0.0044, 0.214, 0.5138], ["Ta", 0.3862, 0.9477, 0.4521], ["O", 0.9099, 0.9814, 0.8374], ["O", 0.7133, 0.8872, 0.4158], ["O", 0.4252, 0.9529, 0.8252], ["O", 0.6284, 0.4372, 0.4374], ["O", 0.0039, 0.6103, 0.8233], ["O", 0.6824, 0.7732, 0.6998], ["O", 0.0375, 0.5656, 0.5416], ["Ta", 0.8262, 0.8407, 0.3848], ["Ta", 0.6182, 0.458, 0.5083], ["Ta", 0.3059, 0.4086, 0.4697], ["O", 0.2935, 0.5241, 0.5201], ["O", 0.9678, 0.3228, 0.528], ["O", 0.4048, 0.796, 0.7498], ["Si", 0.5985, 0.2929, 0.6698], ["O", 0.9734, 0.505, 0.6492], ["O", 0.6779, 0.8218, 0.8108], ["O", 0.2453, 0.3431, 0.334], ["O", 0.3913, 0.1497, 0.8134], ["O", 0.5127, 0.534, 0.3427], ["O", 0.2211, 0.9605, 0.4564], ["O", 0.4438, 0.0338, 0.5233], ["Ta", 0.2947, 0.7578, 0.3313], ["O", 0.9229, 0.7471, 0.2527], ["Ta", 0.0373, 0.9897, 0.7907], ["O", 0.7479, 0.4199, 0.812], ["O", 0.2962, 0.1977, 0.5884], ["O", 0.4439, 0.7099, 0.3415], ["Si", 0.4161, 0.3276, 0.6105], ["O", 0.0714, 0.1701, 0.7838], ["O", 0.6328, 0.2971, 0.5122], ["O", 0.8997, 0.6376, 0.5958], ["Ta", 0.4941, 0.9745, 0.7597], ["O", 0.2557, 0.2722, 0.2388], ["O", 0.2863, 0.6821, 0.5793], ["O", 0.4548, 0.2892, 0.6643], ["O", 0.1471, 0.7401, 0.3025], ["O", 0.9363, 0.8045, 0.3441], ["Ta", 0.8198, 0.3429, 0.5028], ["O", 0.7239, 0.6683, 0.4031], ["Ta", 0.7244, 0.0179, 0.4553], ["O", 0.935, 0.5186, 0.2584], ["O", 0.8958, 0.3913, 0.4408], ["O", 0.7182, 0.1593, 0.5028], ["Ta", 0.8629, 0.154, 0.3316], ["Ta", 0.9748, 0.3827, 0.6081], ["O", 0.7821, 0.8151, 0.5993], ["O", 0.5441, 0.9626, 0.4482], ["O", 0.1442, 0.2071, 0.6649], ["Ta", 0.0694, 0.9127, 0.485], ["Ta", 0.1549, 0.1861, 0.2944], ["Ta", 0.9141, 0.8842, 0.2806], ["O", 0.1918, 0.5507, 0.8033], ["O", 0.706, 0.015, 0.306], ["O", 0.5743, 0.2923, 0.7343], ["O", 0.7118, 0.2498, 0.6887], ["Si", 0.9383, 0.6192, 0.5408], ["O", 0.3526, 0.5272, 0.2635], ["Ta", 0.7317, 0.2994, 0.7664], ["O", 0.5604, 0.2044, 0.6168], ["O", 0.9832, 0.5664, 0.3642], ["Ta", 0.0445, 0.4705, 0.3922], ["O", 0.5378, 0.3918, 0.5733], ["O", 0.3179, 0.8452, 0.391], ["Ta", 0.8528, 0.6233, 0.8057], ["O", 0.0984, 0.0205, 0.5371], ["O", 0.6991, 0.4441, 0.6582], ["Ta", 0.7388, 0.1015, 0.6595], ["O", 0.8167, 0.5104, 0.5101], ["O", 0.1359, 0.2789, 0.4838], ["O", 0.4287, 0.8692, 0.2919], ["Ta", 0.6613, 0.7539, 0.5509], ["O", 0.9397, 0.9498, 0.729], ["O", 0.3519, 0.3242, 0.7516], ["O", 0.6744, 0.8864, 0.5141], ["O", 0.3667, 0.4265, 0.6168], ["O", 0.1562, 0.9964, 0.8371], ["O", 0.4649, 0.4587, 0.496], ["O", 0.9996, 0.3127, 0.3691], ["Ta", 0.0415, 0.5258, 0.7736], ["O", 0.7852, 0.1244, 0.3986], ["O", 0.1488, 0.4406, 0.6049], ["Ta", 0.5887, 0.1465, 0.5554], ["O", 0.9455, 0.7973, 0.7966], ["O", 0.7697, 0.5426, 0.3266], ["Ta", 0.8639, 0.5726, 0.665], ["O", 0.0759, 0.0171, 0.2657], ["O", 0.8295, 0.9224, 0.2297], ["O", 0.2396, 0.1244, 0.3422], ["O", 0.2004, 0.0837, 0.7413], ["O", 0.0071, 0.7489, 0.5092], ["Ta", 0.1195, 0.1153, 0.6034], ["O", 0.1493, 0.623, 0.7212], ["O", 0.8695, 0.7234, 0.6811], ["O", 0.7209, 0.8005, 0.3184], ["Ta", 0.6407, 0.508, 0.3702], ["O", 0.2001, 0.817, 0.882], ["O", 0.0247, 0.1756, 0.5708], ["O", 0.9104, 0.2484, 0.6514], ["O", 0.8169, 0.0069, 0.6569], ["O", 0.8946, 0.0978, 0.4846], ["O", 0.8, 0.6232, 0.8728], ["O", 0.2858, 0.7847, 0.488], ["Ta", 0.6235, 0.6981, 0.7614], ["Ta", 0.3799, 0.1819, 0.7486], ["O", 0.6558, 0.0607, 0.5974], ["O", 0.9117, 0.005, 0.3432], ["H", 0.8658, 0.3482, 0.2834], ["H", 0.3002, 0.3645, 0.2404], ["H", 0.7378, 0.8771, 0.2249], ["H", 0.414, 0.6007, 0.245], ["H", 0.137, 0.7432, 0.8644], ["H", 0.9146, 0.0614, 0.8427], ["H", 0.7465, 0.545, 0.8901], ["H", 0.7648, 0.8828, 0.8231]]}, "structure_after_r2scan": {"lattice_angstrom": [[12.271, 0.0, 0.0], [-6.135, 10.627, 0.0], [0.0, 0.0, 26.44]], "sites_fractional": [["Mo", 0.2141, 0.6306, 0.062], ["Te", 0.8818, 0.2951, 0.9937], ["Te", 0.8824, 0.2959, 0.1311], ["Mo", 0.3831, 0.9622, 0.0625], ["Te", 0.0481, 0.6291, 0.9935], ["Te", 0.048, 0.6269, 0.1316], ["Mo", 0.2136, 0.1301, 0.0624], ["Te", 0.8817, 0.7956, 0.9939], ["Te", 0.8774, 0.7925, 0.1298], ["Mo", 0.3828, 0.4613, 0.0612], ["Te", 0.0476, 0.1286, 0.9936], ["Te", 0.0466, 0.128, 0.1307], ["Mo", 0.5454, 0.7927, 0.0618], ["Te", 0.2138, 0.4617, 0.9946], ["Te", 0.215, 0.4618, 0.1289], ["Mo", 0.5468, 0.2926, 0.0607], ["Te", 0.2097, 0.9578, 0.9976], ["Te", 0.2135, 0.9611, 0.1302], ["Mo", 0.7127, 0.6296, 0.061], ["Te", 0.3799, 0.2938, 0.993], ["Te", 0.384, 0.2955, 0.1291], ["Mo", 0.8829, 0.9618, 0.062], ["Te", 0.5468, 0.6285, 0.9927], ["Te", 0.5467, 0.627, 0.1298], ["Mo", 0.7164, 0.1314, 0.0626], ["Te", 0.381, 0.7963, 0.9937], ["Te", 0.3812, 0.7949, 0.1306], ["Mo", 0.8844, 0.4622, 0.062], ["Te", 0.5503, 0.1268, 0.9942], ["Te", 0.5486, 0.1296, 0.1305], ["Mo", 0.0432, 0.7896, 0.0635], ["Te", 0.7158, 0.4625, 0.994], ["Te", 0.7142, 0.4618, 0.1285], ["Mo", 0.0458, 0.2931, 0.0621], ["Te", 0.7148, 0.9622, 0.9948], ["Te", 0.714, 0.9617, 0.1288], ["O", 0.4948, 0.6777, 0.5827], ["O", 0.6242, 0.0147, 0.7107], ["O", 0.4424, 0.613, 0.766], ["Ta", 0.9466, 0.6353, 0.3014], ["Ta", 0.5735, 0.8496, 0.3001], ["O", 0.4097, 0.0597, 0.7219], ["O", 0.0117, 0.965, 0.6367], ["O", 0.4257, 0.1068, 0.4155], ["O", 0.3184, 0.2819, 0.4349], ["Ta", 0.3721, 0.2112, 0.3859], ["Ta", 0.303, 0.6371, 0.7429], ["O", 0.6873, 0.6429, 0.5205], ["O", 0.6354, 0.1555, 0.7893], ["O", 0.9015, 0.3578, 0.7655], ["Ta", 0.1641, 0.2794, 0.7316], ["Ta", 0.846, 0.8798, 0.6715], ["O", 0.3387, 0.6158, 0.6732], ["O", 0.158, 0.4264, 0.7326], ["O", 0.567, 0.7919, 0.2388], ["O", 0.8245, 0.2662, 0.2962], ["O", 0.9466, 0.9151, 0.4375], ["Ta", 0.3004, 0.0103, 0.8579], ["O", 0.803, 0.3464, 0.5789], ["O", 0.0115, 0.2033, 0.288], ["Ta", 0.3455, 0.5268, 0.3381], ["O", 0.1983, 0.5688, 0.3488], ["O", 0.8853, 0.5557, 0.7355], ["Ta", 0.3213, 0.5666, 0.6064], ["O", 0.1321, 0.5387, 0.4528], ["Ta", 0.1999, 0.631, 0.5159], ["O", 0.702, 0.6233, 0.7747], ["O", 0.3268, 0.5115, 0.4147], ["O", 0.5117, 0.3302, 0.3529], ["O", 0.3723, 0.0916, 0.9126], ["Si", 0.9965, 0.2211, 0.5155], ["Ta", 0.3776, 0.9541, 0.4534], ["O", 0.9022, 0.9661, 0.8413], ["O", 0.7109, 0.8892, 0.4228], ["O", 0.4148, 0.9684, 0.8218], ["O", 0.616, 0.4384, 0.4391], ["O", 0.9997, 0.6075, 0.8207], ["O", 0.6708, 0.7805, 0.7008], ["O", 0.026, 0.5696, 0.5417], ["Ta", 0.8093, 0.8394, 0.3828], ["Ta", 0.6092, 0.4643, 0.5095], ["Ta", 0.2982, 0.415, 0.4698], ["O", 0.2863, 0.5326, 0.5207], ["O", 0.9592, 0.3298, 0.5288], ["O", 0.4034, 0.8135, 0.7471], ["Si", 0.5914, 0.3028, 0.6698], ["O", 0.9686, 0.5158, 0.6489], ["O", 0.6719, 0.8387, 0.8109], ["O", 0.2407, 0.3503, 0.3341], ["O", 0.3846, 0.1702, 0.81], ["O", 0.5058, 0.5393, 0.3464], ["O", 0.214, 0.9654, 0.4599], ["O", 0.4353, 0.0389, 0.5245], ["Ta", 0.2874, 0.762, 0.3336], ["O", 0.9396, 0.7547, 0.2535], ["Ta", 0.0315, 0.9963, 0.792], ["O", 0.7433, 0.4366, 0.8126], ["O", 0.2822, 0.1985, 0.5897], ["O", 0.4303, 0.7152, 0.3436], ["Si", 0.4023, 0.3295, 0.6105], ["O", 0.0589, 0.1723, 0.7815], ["O", 0.6242, 0.303, 0.5137], ["O", 0.8918, 0.6459, 0.5957], ["Ta", 0.4908, 0.9954, 0.759], ["O", 0.258, 0.2938, 0.236], ["O", 0.2716, 0.6849, 0.5811], ["O", 0.444, 0.2948, 0.6647], ["O", 0.1385, 0.7395, 0.3051], ["O", 0.9243, 0.8049, 0.3431], ["Ta", 0.8112, 0.3489, 0.5033], ["O", 0.7225, 0.6696, 0.4066], ["Ta", 0.7173, 0.0247, 0.4563], ["O", 0.9263, 0.5107, 0.2635], ["O", 0.8852, 0.3921, 0.4412], ["O", 0.7088, 0.1656, 0.5032], ["Ta", 0.86, 0.1556, 0.3302], ["Ta", 0.9668, 0.3909, 0.6086], ["O", 0.7683, 0.8197, 0.6019], ["O", 0.5362, 0.969, 0.4487], ["O", 0.1301, 0.2151, 0.6646], ["Ta", 0.0582, 0.9191, 0.4845], ["Ta", 0.161, 0.2011, 0.2902], ["Ta", 0.9299, 0.8936, 0.2795], ["O", 0.199, 0.5728, 0.8036], ["O", 0.7034, 0.0204, 0.3037], ["O", 0.5698, 0.3096, 0.7336], ["O", 0.7042, 0.2608, 0.6879], ["Si", 0.9291, 0.6263, 0.5406], ["O", 0.3544, 0.5399, 0.2653], ["Ta", 0.7268, 0.3181, 0.7662], ["O", 0.5497, 0.2111, 0.6173], ["O", 0.975, 0.5699, 0.3679], ["Ta", 0.0373, 0.4722, 0.3926], ["O", 0.5238, 0.3927, 0.5732], ["O", 0.3082, 0.8503, 0.3931], ["Ta", 0.8572, 0.6355, 0.8051], ["O", 0.0792, 0.0219, 0.5381], ["O", 0.6902, 0.4538, 0.656], ["Ta", 0.7343, 0.113, 0.6598], ["O", 0.8063, 0.5154, 0.5109], ["O", 0.1304, 0.2847, 0.4872], ["O", 0.4204, 0.8768, 0.2941], ["Ta", 0.6513, 0.7611, 0.5524], ["O", 0.9174, 0.9502, 0.7333], ["O", 0.3323, 0.3346, 0.7471], ["O", 0.6674, 0.8965, 0.5171], ["O", 0.3545, 0.4296, 0.6165], ["O", 0.1533, 0.0275, 0.8399], ["O", 0.4558, 0.4659, 0.4971], ["O", 0.9919, 0.312, 0.3714], ["Ta", 0.0425, 0.5273, 0.7714], ["O", 0.7747, 0.1211, 0.3973], ["O", 0.1396, 0.4447, 0.6041], ["Ta", 0.5799, 0.1528, 0.5565], ["O", 0.9657, 0.8073, 0.7907], ["O", 0.7623, 0.5485, 0.3267], ["Ta", 0.8555, 0.5804, 0.6648], ["O", 0.0853, 0.0301, 0.2629], ["O", 0.8177, 0.897, 0.2339], ["O", 0.2434, 0.1368, 0.339], ["O", 0.192, 0.0846, 0.74], ["O", 0.9956, 0.7543, 0.5084], ["Ta", 0.1052, 0.1172, 0.6041], ["O", 0.1476, 0.6393, 0.7213], ["O", 0.86, 0.7299, 0.6814], ["O", 0.6884, 0.7957, 0.3282], ["Ta", 0.6348, 0.5128, 0.3714], ["O", 0.1931, 0.8421, 0.8793], ["O", 0.0099, 0.1793, 0.5728], ["O", 0.9061, 0.2602, 0.654], ["O", 0.8127, 0.0181, 0.657], ["O", 0.8877, 0.1074, 0.4847], ["O", 0.8211, 0.6559, 0.8716], ["O", 0.2815, 0.7897, 0.4894], ["Ta", 0.6182, 0.7106, 0.7638], ["Ta", 0.3671, 0.1949, 0.7449], ["O", 0.6493, 0.0694, 0.5981], ["O", 0.9011, 0.0018, 0.3395], ["H", 0.8611, 0.3484, 0.2791], ["H", 0.2977, 0.3864, 0.2356], ["H", 0.7256, 0.853, 0.2286], ["H", 0.4179, 0.6087, 0.2449], ["H", 0.138, 0.762, 0.8636], ["H", 0.9142, 0.9749, 0.8774], ["H", 0.7811, 0.5975, 0.8992], ["H", 0.7581, 0.8893, 0.8265]]}, "definitions": "The barrier for holes is the channel's valence edge less the insulator's, and that for electrons is the insulator's conduction edge less the channel's. By our own rule, the glass's valence edge passes over one filled level for every 20 anions, which in oxides usually puts it 0.2 to 0.7 eV under the highest, and with nitrogen can put it further. Its conduction edge passes over up to as many empty levels that are spread over fewer than ten atoms.", "run_times": ["r²SCAN and HSE06 on the channel in our DFT code, 2 runs (3 to 12 atoms): 17 to 235 s each on 16 vCPUs (AMD EPYC, Intel Xeon).", "melt, quench and vibrations of the glass with PET-MAD, 6 runs (100 atoms): 1,555 to 1,980 s each on 4 vCPUs (AMD EPYC).", "r²SCAN relaxation of the glass in our DFT code, 6 runs (100 atoms): 198 to 371 s each on 16 vCPUs (AMD EPYC, Intel Xeon).", "levels of the glass in our DFT code, once with HSE06 and twice with dielectric-dependent PBE0, 6 runs (100 atoms): 230 to 503 s each on 16 vCPUs (AMD EPYC, Intel Xeon).", "melt and quench of the film with PET-MAD, 16 runs (150 atoms): 1,159 to 2,894 s each on 4 vCPUs (AMD EPYC, Intel Xeon).", "relaxation of the sheet on the film with PET-MAD and D3, 16 runs (186 atoms): 396 to 979 s each on 4 vCPUs (AMD EPYC, Intel Xeon).", "r²SCAN+rVV10 relaxation of the stack in our DFT code, 16 runs (186 atoms): 117 to 529 s each on 16 vCPUs (AMD EPYC, Intel Xeon)."]}